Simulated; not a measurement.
{"formula": "CaY2S4", "space_group": "Pnma", "property": "point defect", "of": {"defect": "Li on Ca's site"}, "method": {"name": "r²SCAN supercell at one k-point, searched from several starting structures in PBEsol, corrected for its size, and set against HSE06's band edges", "program": "VASP 6.6.1, with our DFT code for the band edges and the permittivity, and pydefect 0.10.1 for the correction", "known_error": "Twenty-four acceptors' levels were 0.26 eV from measured ones on average, and mostly too deep; formation energies were 0.5 eV off for Schottky and Frenkel pairs, nearly all in halides, and a like calculation of neutral oxygen vacancies was 0.8 eV off."}, "notes": ["Charges from +3 to −1 were calculated, in a supercell of 84 atoms whose images lie 11.7 Å apart. There, at one mean-value k-point, away from Γ, VASP relaxed 18 defect structures with PBEsol, and then, with r²SCAN, the best at each charge that the defect held. A relaxation stops, often at its first step in the second functional, once it is predicted to gain under 4 meV more in the first or 8 meV in the second, and that gain is counted. One that runs out of steps may have up to 50 meV left. The size correction (after Kumagai and Oba) uses a static permittivity of 14.3 to 15.5 by axis.", "The remaining notes are on the crystal's structure and ground state.", "The gap in r²SCAN is typically 20 to 30% too narrow, by our tests."], "caution": "Some of these results are doubtful; see the notes after them.", "structure": {"cell": {"a": 12.997, "b": 3.898, "c": 13.133}, "sites": [["Ca", "4c", 0.1298, 0.25, 0.0819], ["Y", "4c", 0.3541, 0.25, 0.2967], ["Y", "4c", 0.3917, 0.25, 0.9168], ["S", "4c", 0.0288, 0.25, 0.8824], ["S", "4c", 0.2442, 0.25, 0.4744], ["S", "4c", 0.2821, 0.25, 0.737], ["S", "4c", 0.4672, 0.25, 0.1173]], "relaxed_in": "r²SCAN", "starting_structure": "a calculated one from the Materials Project"}, "values": {"host_band_gap_eV": 2.47, "stable_charges": [3, 1, -1], "further_charges_may_be_stable": true, "transition_levels": [{"charges": "+3/+1", "above_valence_band_eV": 0.27, "below_conduction_band_eV": 2.19}, {"charges": "+1/-1", "above_valence_band_eV": 0.3, "below_conduction_band_eV": 2.17}], "formation_energy_with_fermi_level_at_valence_band_top_eV": {"+3": 0.6, "+1": 1.15, "-1": 1.75}, "formation_energy_with_fermi_level_in_mid_gap_eV": 0.51, "growth_for_these_energies": {"favours_the_defect": "most", "chemical_potentials_from_elements_at_0_K_eV": {"Li": -2.47, "Ca": -4.93}, "in_equilibrium_with": ["elemental S", "solid Y₂S₃ (structure by analogy)", "solid LiYS₂ from the Materials Project"]}}, "ground_state": {"method": "r²SCAN", "program": "our DFT code", "energy_above_hull_meV_per_atom": 0, "magnetic_order": "none"}, "notes_on_the_results": {"notes": ["Aligned by the mean electrostatic potential, HSE06's valence-band top lies 0.37 eV below r²SCAN's, and its conduction-band bottom 0.15 eV above r²SCAN's, whose gap is 1.94 eV with the supercell's settings. Unless it is said below, a deep level stays put while those edges move, so its depth changes by that edge's shift.", "The level (+3/+1) is where those two charges cross, but the charge +2 may be stable between them, since its electron might trap itself in so polar a crystal, and no distortion that would trap it was calculated. The charge of +1 may not be stable at all, since the state at a charge of +2 may lie lower. The level (+1/−1) takes more than one electron at once, but there the charge 0 lies 0.02 eV higher with its hole self-trapped (and its self-interaction taken out), so near that a negative U isn't shown.", "At a charge of −1, it has 5 S at 2.50 to 2.98 Å, where Ca had 7 S at 2.88 to 3.04 Å (of which 2 S are now 3.58 Å away), and lies 0.6 Å off the site. At a charge of +1, it has 5 S at 2.54 to 2.76 Å, where Ca had 7 S at 2.88 to 3.04 Å (of which 2 S are now 3.21 to 3.52 Å away), and lies 0.7 Å off the site, and one S atom has moved 1.2 Å towards the defect's site, and two S have formed a bond of 2.12 Å. At a charge of +3, it has 6 S at 2.53 to 3.08 Å, where Ca had 7 S at 2.88 to 3.04 Å (of which 2 S are now 3.74 Å away), and lies 1.3 Å off the site, and one S atom has moved 2.3 Å towards the defect's site, and two S have formed a bond of 2.07 Å.", "The following capture's numbers are only for information, and aren't settled, since one of its two states is never stable. At a charge of 0 the defect can capture an electron from the conduction-band bottom, which frees 2.18 eV. The atoms then move, by 3.1 amu^½ Å in mass-weighted distance, and give 0.70 eV to phonons, so the emission peaks at 1.48 eV. Of that relaxation, 0.17 eV is the correction for the cell's size, mostly for the ions' polarisation beyond it. The motion and its forces are only those within the cell. By the forces that set off that motion, the phonons' mean energy is 29 meV, and so the Huang–Rhys factor is 24. That makes the band 0.34 eV wide at half its height in the cold, and 0.47 eV at 300 K. The two states' parabolas cross 0.79 eV up, which is the classical barrier to capture without light. Any error in HSE06's gap passes into these energies. This capture is at the level (0/−1), 0.28 eV above the valence-band top and 2.18 eV below the conduction-band bottom. That isn't among the levels above, since the state at a charge of 0 misses being stable by 0.02 eV where it comes nearest. In that state the hole traps itself. It is shared by two S, which close from 3.62 to 3.22 Å and hold 50% and 20% of its orbital.", "These further numbers aren't settled. A state at a charge of +2 isn't counted, since this method can't put a further, loosely held hole on the same footing as the trapped first one. If it is counted, then by r²SCAN's own states, at +3, +2, +1 and −1, without the trapped one, the metastable (+3/+2) lies 0.60 eV above the valence-band top.", "With the Fermi level at the valence-band top, the formation energy is 1.47 eV at a charge of 0. By these runs that charge is never stable.", "With the Fermi level less than 0.72 eV below the conduction-band bottom its energy is below zero, so it would form until it had pushed the Fermi level back.", "The level (+3/+1) lies inside r²SCAN's own valence band, and would leave the gap if it moved with that edge to HSE06's. This Li has no valence electron left to give once the defect's charge is −1, so at +1 and +3 the further holes are on the host's atoms. Only the nearest neighbours are listed, so longer bonds may be left out. HSE06 often makes so wide a gap too narrow, by a few tenths of an eV or, in the widest, by over 2 eV, so levels may lie further from one edge or both than is given, and one just inside the true gap may be missed. The edges' error also passes into the formation energies of charged states, and of those with a shallow or localised carrier.", "The remaining notes are on the crystal's structure and ground state.", "Learned potentials relaxed some other structures of this formula and put them higher, and DFT didn't calculate them, so one may still be lower."]}, "run_times": {"this_property": ["Our DFT code, r²SCAN single point (28 atoms, 20 k-points): 20 s on 4 vCPUs (AMD EPYC).", "Our DFT code, HSE06 single point (28 atoms, 24 k-points): 3.9 min on 32 vCPUs (AMD EPYC).", "Our DFT code, r²SCAN single point with band energies (28 atoms, 32 k-points, bands at 4 k-points): 10 s on 16 vCPUs (AMD EPYC).", "Our DFT code, r²SCAN DFPT Γ-point phonons, permittivity and Born charges with their ground state (28 atoms, 24 k-points, further k-points of its own for the field's response): 3.6 min on 16 vCPUs (AMD EPYC).", "pydefect, finite-size charge corrections, 28 runs: 2 to 7 s each on 4 vCPUs, summing to 85 s.", "Its runs, timed or not, include those on the perfect crystal, and any on an element, but not those behind its hull of competing phases."]}}